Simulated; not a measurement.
{"formula": "LaCr4C4", "space_group": "I4/m", "property": "magnetic ground state among collinear orders", "method": {"name": "r²SCAN", "program": "dft", "known_error": "On metals of V to Ni other than oxides and halides in our tests, it told rightly whether a magnet has a net moment or is an antiferromagnet in 82 of 96, made strong magnets' net moments 14% too large on average, and gave moments to 13 of 22 that have no magnetic order. Its competing phases and elements may have used any of our builds. Put on one zero, their energies agreed within 0.13 meV per atom in nine of ten, but about one magnetic run in fifty ended in another state."}, "notes": ["The moments are spins alone, and a site's is that within a sphere whose radius is about 0.4 of its atom's shortest bond.", "r²SCAN puts the magnetic metals Cr, Fe and Co too low in energy beside many of their compounds, so one that has been made can seem unstable, most of all where that element is among its competing phases.", "Plain r²SCAN's moments in the antiferromagnetic metals that we tested were about right where the measured ones are large, but 1 to 2 μB too high where those are about 2 μB or less. Plain r²SCAN also gives moments, small or large, to many metals that have no magnetic order."], "caution": "Some of these results are doubtful; see the notes after them.", "values": {"magnetic_order": "antiferromagnetic", "kind_of_order_is_decided_in_this_method": true, "net_moment_μB_per_formula_unit": 0.0, "site_moments_μB": {"Cr": [1.43, -1.43, 0.81, -0.81], "C": [0.15, -0.15, 0.08, -0.08]}, "list_of_orders": [{"order": "parallel spins", "energy_meV_per_magnetic_atom": 0}, {"order": "the ground state's order (spins opposed in half of the Cr–Cr pairs at 2.70 Å and none at 2.99 Å)", "energy_meV_per_magnetic_atom": 0.8}, {"order": "spins opposed in all of the Cr–Cr pairs at 2.70 Å and none at 2.99 Å", "energy_meV_per_magnetic_atom": 9.3}, {"order": "spins opposed in all of the Cr–Cr pairs at 2.70 Å and half at 2.99 Å", "energy_meV_per_magnetic_atom": 34}]}, "structure": {"cell": {"a": 7.914, "c": 3.321}, "sites": [["La", "2a", 0, 0, 0], ["Cr", "8h", 0.1783, 0.3649, 0], ["C", "8h", 0.2435, 0.6006, 0]], "relaxed_in": "r²SCAN", "starting_structure": "a calculated one from the Open Quantum Materials Database"}, "ground_state": {"method": "r²SCAN", "program": "dft", "energy_above_hull_meV_per_atom": 26}, "notes_on_the_results": {"notes": ["By their coarse meshes of k-points, the list's energies can be several meV off.", "Spins are opposed in half of the Cr–Cr pairs at 2.71 Å and in none at 3.00 Å. The spins form (110) layers 1.8 to 2.1 Å apart, three up and three down.", "This is the lowest state found from 17 collinear starts. The list's distances and energies, per Cr, are from rougher runs with fewer k-points, on the structure relaxed from parallel spins. With the two compared states relaxed and with the full k-points, this state lies 8.5 meV per Cr below parallel spins. The list leaves out further states, from +42 up.", "In its magnetic order, a distortion strains the crystal by up to 1.0% and shifts atoms by up to 0.04 Å, which is averaged out in the structure that is given."]}}